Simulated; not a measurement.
{"formula": "Sr3Mg2Zn4", "space_group": "C2/m", "property": "plasma frequency and Fermi velocity", "method": {"name": "r²SCAN", "program": "The DFT code and BoltzTraP2 26.3.1", "known_error": "In our tests on 28 metals, its plasma frequencies missed the measured ones by 13% in the median and were mostly too high, most of all in the magnets Fe and FeSn, at 1.7 and 2.6 times the measured."}, "notes": ["BoltzTraP2 interpolated the bands from 1842 irreducible k-points. The sums over the Fermi surface are at 300 K, without spin–orbit coupling. The plasma frequency is Drude's, unscreened. All electrons are taken to have one mean free path λ, which isn't calculated. Correlations that make electrons heavier are left out."], "values": {"plasma_frequency_eV": 3.37, "rms_fermi_velocity_1e5_m_per_s": 4.23, "resistivity_times_mean_free_path_1e-16_ohm_m2": 20.5, "lowest_plasma_frequency_eV": 2.38, "highest_plasma_frequency_eV": 4.23, "resistivity_times_mean_free_path_along_best_axis_1e-16_ohm_m2": 13.9, "resistivity_times_mean_free_path_along_worst_axis_1e-16_ohm_m2": 35.1}, "structure": {"cell": {"a": 12.3, "b": 4.685, "c": 9.137, "beta": 111.31}, "sites": [["Sr", "2a", 0, 0, 0], ["Sr", "4i", 0.373, 0, 0.2983], ["Mg", "4i", 0.3214, 0, 0.6495], ["Zn", "4i", 0.0794, 0, 0.431], ["Zn", "4i", 0.2653, 0, 0.935]], "relaxed_in": "r²SCAN", "starting_structure": "a calculated one from the Alexandria database"}, "ground_state": {"method": "r²SCAN", "program": "dft", "energy_above_hull_meV_per_atom": 43, "magnetic_order": "none"}, "notes_on_the_results": {"notes": ["The plasma frequency is 4.23 eV along b, 3.26 at 5° from a and 2.38 at 5° from the normal to the ab plane, with a root mean square of 3.37. On their own k-mesh, these sums have 0.66 states per eV and atom at the Fermi level.", "The resistivity times λ is 13.9 × 10⁻¹⁶ Ω m² along b, 21.8 at 7° from a and 35.1 at 7° from the normal to the ab plane, with a harmonic mean of 20.5."]}, "run_times": {"this_property": ["r²SCAN single point with band energies, 7 runs (9 atoms, 240 k-points): from 11 s (bands at 86 k-points) to 43 s (bands at 1,842 k-points) on 16 vCPUs (AMD EPYC), summing to 2.6 min.", "BoltzTraP2, band interpolation and Boltzmann transport, 4 runs (9 atoms): from 3 s (6 bands, 86 irreducible k-points) to 15 s (7 bands, 1,842 irreducible k-points) on 4 vCPUs (AMD EPYC), summing to 27 s.", "Together these used 44 vCPU-minutes."]}}